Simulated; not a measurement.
{"formula": "LaTiSbO6", "space_group": "P-31c", "property": "refractive index and optical absorption", "method": {"name": "r²SCAN by independent particles, moved to HSE06's gap, without excitons, local fields, phonons or spin–orbit coupling", "program": "dft", "known_error": "In our tests on 54 crystals with direct gaps over 1.2 eV, it missed the refractive index measured below the gap by 3% on average, while Abbe numbers were about a quarter too high, and absorption near the edge was often only half the measured."}, "notes": ["If p, d or f levels of Sb form a band edge, spin–orbit coupling mixes them, which can brighten a weak or forbidden transition, though not one that parity forbids. r²SCAN misplaces the f levels of La, so the transitions from or to them are unreliable.", "The onsets share the error of HSE06's gap. In our tests on 35 oxides of early transition metals to which it gave over 4 eV, HSE06's gap was always wider than the measured one, mostly an edge of absorption, by 1.0 eV on average.", "The remaining notes are on the crystal's structure and ground state.", "In a wide-gap oxide of Ti, V, Nb, Ta, Mo or W, the gap in r²SCAN is typically 0 to 15% below the measured edge of absorption, by our tests."], "caution": "The crystal's structure or ground state is in some doubt; see the notes after the results.", "structure": {"cell": {"a": 5.226, "c": 10.372}, "sites": [["La", "2b", 0, 0, 0], ["Ti", "2c", "1/3", "2/3", 0.25], ["Sb", "2d", "2/3", "1/3", 0.25], ["O", "12i", 0.002, 0.3754, 0.1445]], "relaxed_in": "r²SCAN", "starting_structure": "a calculated one from the Alexandria database"}, "values": {"refractive_index_at_long_wavelengths": 1.99, "electronic_permittivity": 3.95, "refractive_index_at_589_nm": 2.03, "refractive_index_at_589_nm_by_polarisation": {"across c": 2.05, "along c": 1.98}, "birefringence_at_long_wavelengths": 0.064, "birefringence_at_589_nm": 0.07, "abbe_number": 32, "onset_of_direct_absorption_at_1_per_μm_eV": 5.09, "onset_above_band_gap_eV": 0.27, "onset_of_direct_absorption_at_10_per_μm_eV": 5.21, "direct_absorption_at_589_nm_per_μm": 0, "efficiency_of_an_ideal_solar_cell_0.5_μm_thick_by_direct_absorption_percent": 0.0}, "ground_state": {"method": "r²SCAN", "program": "dft", "energy_above_hull_meV_per_atom": 8, "magnetic_order": "none"}, "notes_on_the_results": {"notes": ["Every transition is moved up by 1.25 eV, which makes the least direct gap 4.90 eV, as in HSE06. The band gap in HSE06 is 4.82 eV, and without phonons nothing is absorbed between the two.", "The transition across r²SCAN's least direct gap, at Γ, is forbidden or nearly so: its Kane energy 2|p|²/m is under 0.01 eV. The first transition at that point whose mean Kane energy is 1 eV or more lies 0.53 eV higher.", "The polarisations' onsets lie close together: their spread, from where one reaches 1 per μm to where all do, is 0.05 eV.", "Up to 12 eV, the mean ε₂, smoothed, has peaks of 4.4 at 5.7 eV, 6.0 at 8.3 eV and 3.7 at 11.3 eV.", "The remaining notes are on the crystal's structure and ground state.", "The crystal lies 8 meV per atom above another structure of this formula, one built by analogy with a form of LaTiTaO₆, in space group Pna2_1."]}, "run_times": {"this_property": ["HSE06 single point with band energies (18 atoms, 32 k-points, bands at 1 k-point): 30 s on 16 vCPUs (AMD EPYC).", "r²SCAN single point with independent-particle optics, 2 runs (18 atoms, 75 k-points): 22 s (1 k-point for the optics, 66 empty bands) and 5.5 min (88 empty bands) on 4 vCPUs (AMD EPYC).", "Together these used 32 vCPU-minutes."]}}